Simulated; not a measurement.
{"formula": "CaMg4Pd15", "space_group": "P4/mmm", "property": "electric field gradients and quadrupole couplings", "method": {"name": "r²SCAN", "program": "our DFT code", "known_error": "In our tests on 74 crystals, 83 quadrupole couplings of various elements lay typically 10% from the measured ones, and within 25% four times in five, though small ones can be far off."}, "notes": ["The gradients are for atoms at rest. Vzz is the tensor's principal value of largest size. A coupling is the size of eQVzz/h, for the isotope's tabulated quadrupole moment Q (Stone, IAEA, INDC(NDS)-0833, 2021). A site's number counts its element's sites in the structure's order."], "caution": "Some of these results are doubtful; see the notes after them.", "structure": {"cell": {"a": 3.977, "c": 19.693}, "sites": [["Ca", "1a", 0, 0, 0], ["Mg", "2g", 0, 0, 0.206], ["Mg", "2g", 0, 0, 0.402], ["Pd", "1c", 0.5, 0.5, 0], ["Pd", "2e", 0, 0.5, 0.5], ["Pd", "2h", 0.5, 0.5, 0.2061], ["Pd", "2h", 0.5, 0.5, 0.4022], ["Pd", "4i", 0, 0.5, 0.1086], ["Pd", "4i", 0, 0.5, 0.3042]], "relaxed_in": "r²SCAN", "starting_structure": "a calculated one from the Alexandria database"}, "values": {"sites": {"Ca": {"Vzz_1e21_V_per_m2": -0.1, "asymmetry": 0.0, "isotope": "43Ca", "quadrupole_coupling_size_MHz": 0.099, "highest_NQR_line_MHz": 0.021}, "Mg1": {"Vzz_1e21_V_per_m2": -0.06, "asymmetry": 0.0, "Vzz_axis": "along c", "isotope": "25Mg", "quadrupole_coupling_size_MHz": 0.285, "highest_NQR_line_MHz": 0.085}, "Mg2": {"Vzz_1e21_V_per_m2": -0.05, "asymmetry": 0.0, "Vzz_axis": "along c", "isotope": "25Mg", "quadrupole_coupling_size_MHz": 0.234, "highest_NQR_line_MHz": 0.07}, "Pd1": {"Vzz_1e21_V_per_m2": -11.1, "asymmetry": 0.0, "isotope": "105Pd", "quadrupole_coupling_size_MHz": 177, "highest_NQR_line_MHz": 53.2}, "Pd2": {"Vzz_1e21_V_per_m2": -4.85, "asymmetry": 0.32, "isotope": "105Pd", "quadrupole_coupling_size_MHz": 77.4, "highest_NQR_line_MHz": 22.8}, "Pd3": {"Vzz_1e21_V_per_m2": -3.72, "asymmetry": 0.0, "isotope": "105Pd", "quadrupole_coupling_size_MHz": 59.3, "highest_NQR_line_MHz": 17.8}, "Pd4": {"Vzz_1e21_V_per_m2": -3.56, "asymmetry": 0.0, "isotope": "105Pd", "quadrupole_coupling_size_MHz": 56.8, "highest_NQR_line_MHz": 17.1}, "Pd5": {"Vzz_1e21_V_per_m2": -6.09, "asymmetry": 0.08, "isotope": "105Pd", "quadrupole_coupling_size_MHz": 97.1, "highest_NQR_line_MHz": 29.1}, "Pd6": {"Vzz_1e21_V_per_m2": -4.52, "asymmetry": 0.24, "isotope": "105Pd", "quadrupole_coupling_size_MHz": 72.1, "highest_NQR_line_MHz": 21.4}}}, "ground_state": {"method": "r²SCAN", "program": "our DFT code", "energy_above_hull_meV_per_atom": 20, "magnetic_order": "none"}, "notes_on_the_results": {"notes": ["At Mg1, a coarser mesh of k-points changes the gradient by 10%.", "At Mg2, a coarser mesh of k-points changes the gradient by 21%.", "The gradient at Pd1, Pd2, Pd3, Pd4, Pd5 and Pd6 is what is left of large parts that cancel. In our repeats of gradients over 0.3 × 10²¹ V/m² that passed our other checks, our DFT code's and VASP's sizes differed by over a quarter at 3 of 36 sites of Pd and 12 of 55 of Pt.", "At Ca, Pd1, Pd2, Pd3, Pd4, Pd5 and Pd6, a coarser mesh of k-points may change the gradient by up to a quarter, or by 0.04 × 10²¹ V/m² where it is small."]}, "run_times": {"this_property": ["Our DFT code, r²SCAN single point with electric field gradients, 2 runs (20 atoms): 16 s (324 k-points) and 61 s (676 k-points) on 16 vCPUs (Intel Xeon)."]}}